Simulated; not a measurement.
{"material": "amorphous HfO₂", "defect": "Au in place of Hf", "method": "These results are calculated by density functional theory, in the hybrid HSE06 unless a key names another functional. The film is modelled by 6 periodic cells, with no surface, which were chosen from 12 for a low energy and a wide gap. First the learned potential PET-MAD-S 1.6 quenched them from the melt at about 70 K/ps, with springs to keep hot anions from pairing. r²SCAN then aged each by keeping whichever of over 100 local disturbances lowered it, and r²SCAN+rVV10 relaxed it to zero stress. Plain r²SCAN then relaxed its atoms once more. Each site is a random Hf atom of a cell. The film only relaxes about the defect, and isn't melted or annealed with it, so an impurity that was there during growth may be bonded otherwise. Our plane-wave PAW DFT code relaxed each charge at fixed volume and spin, first in r²SCAN (500 eV) from distorted starts and from the neighbouring charges' structures, and then in HSE06 (450 eV) from the best of those, at Γ. Spin–orbit coupling and zero-point motion are left out. Charged cells have Kumagai and Oba's correction, and vertical levels that of Gake et al., both in our own code, with the film's dielectric constants from perturbation theory in r²SCAN, at Γ in one to three of its cells.", "known_error": "In our tests, mostly on vacancies, H and main-group guests in oxides and nitrides, a site's thermodynamic level in HSE06 moved by 0.05 eV in VASP at the same structures (root mean square), by 0.2 in a cell four times as large, and by 0.2 with 60% more starts, which moved a mean of six sites by 0.1. Most hardly moved, and a few by 1 eV or more. Those starts moved HSE06's vertical levels by 0.4 eV, and formation energies in both HSE06 and r²SCAN by 0.2, apart from two sites in Si₃N₄. Where we compared them, HSE06's gaps of such cells lay from about 1.5 eV under measured ones (SiO₂ and AlN) to about 1 over (Nb₂O₅), so whether a level near an edge is in a real film's gap isn't settled.", "check_against_measurements": "In HSE06, eleven vertical levels in amorphous oxides were 0.9 eV from measured absorption, photoemission and detrapping energies (root mean square), which misses our bar of 0.6, though an absorption also has the attraction that these leave out. The error in a change was 1.2 eV, against 2.1 for predicting none. HSE06's thermodynamic levels in two silicate glasses failed against redox potentials in melts: under 80% of pairs were in order, and changes were worse than predicting none. A melt compensates each charge and these cells don't, and the errors follow the defect's charge, by about 1 eV for each unit.", "definitions": "A level is the Fermi level at which two relaxed charges are equal in energy, whatever barrier lies between them. A vertical level keeps the atoms of its first charge, and has no attraction between electron and hole. Each method's edges are its own highest filled and lowest empty levels of the same cell with nothing added. They can be tail states, and they and the film's own traps can lie on the miscoordinated atoms that a fast quench leaves. U is the level at which a charge gains an electron less that at which it loses one. It is given only at sites where every carrier is on or beside the defect, and the spin on the Au changes in both steps with no bond between anions made or broken, so its mean needn't be the difference of the mean levels. A carrier counts as spread if under about half of it lies in a sphere of 15 atoms' volume. So small a cell can't hold a shallow, hydrogen-like state. A state with no unpaired electron is spin-restricted. Each method has its own state of each charge, which is the lowest that it found, except that one with a spread carrier has to be 0.7 eV lower to count, and one with a carrier trapped elsewhere 0.5 eV. Charges that weren't tried can be lower, as the film itself can trap further carriers. A bond is any contact within 0.45 Å of the covalent radii's sum that no third atom bridges at over 80°. Formation energies have the Fermi level at the method's own valence edge, and exchange atoms with fcc Au and hcp Hf. They leave out what the glass itself gained, where undoing the defect shows a gain. If the Au held all the change, its formal valence would be the charge plus 4. An atom's spin or share is that in its Voronoi cell.", "charges_tried": ["0", "−1", "−2", "−3"], "site": "5 of 6", "place_angstrom": [9.69, 2.65, 1.61], "bonds_of_the_Hf_that_was_there_in_r2scan": "O at 2.02, O at 2.04, O at 2.05, O at 2.14, O at 2.14, O at 2.15 Å", "the_host_cells_atoms_by_number_of_bonds_in_r2scan": {"Hf": {"5": 1, "6": 17, "7": 16, "8": 1, "9": 1}, "O": {"2": 2, "3": 48, "4": 22}}, "structure_before_relaxing_made_from_the_r2scan_host": {"lattice_angstrom": [[11.121, 0.202, -0.323], [0.203, 11.042, -0.149], [-0.323, -0.149, 10.817]], "positions_angstrom": {"Hf1": [4.98, 5.27, 3.17], "Hf2": [10.66, 5.91, 9.07], "Hf3": [10.78, 9.32, 4.62], "Hf4": [8.72, 0.39, 9.89], "Hf5": [2.32, 7.56, 9.04], "Hf6": [1.1, 0.61, 3.82], "Hf7": [5.89, 2.84, 9.09], "Hf8": [9.4, 3.11, 7.99], "Hf9": [2.0, 3.44, 8.98], "Hf10": [10.93, 4.09, 4.29], "Hf11": [3.6, 10.79, 1.56], "Hf12": [7.27, 9.58, 3.83], "Hf13": [7.41, 6.51, 8.43], "Hf14": [3.95, 2.83, 0.96], "Hf15": [3.06, 3.45, 5.33], "Hf16": [5.07, 8.08, 0.46], "Hf17": [4.77, 7.04, 6.09], "Hf18": [9.9, 5.91, 1.85], "Hf19": [1.32, 6.04, 6.31], "Hf20": [1.15, 1.34, 0.29], "Hf21": [2.74, 8.35, 3.7], "Hf22": [10.43, 8.99, 8.41], "Hf23": [6.66, 0.23, 1.15], "Hf24": [2.11, 5.66, 0.87], "Hf25": [8.87, 1.4, 5.24], "Hf26": [3.83, 10.67, 5.91], "Hf27": [0.79, 0.04, 7.75], "Hf28": [7.2, 9.42, 6.94], "Hf29": [5.41, 1.33, 4.02], "Hf30": [8.52, 8.48, 0.38], "Hf31": [6.93, 5.32, 0.62], "Hf32": [4.43, 10.72, 9.2], "Hf33": [6.43, 3.91, 5.71], "Hf34": [0.59, 8.79, 1.26], "Hf35": [8.18, 6.65, 5.09], "O36": [8.67, 4.35, 1.07], "O37": [10.14, 7.97, 1.64], "O38": [5.57, 1.1, 10.1], "O39": [9.6, 5.77, 3.84], "O40": [1.12, 7.64, 5.08], "O41": [0.56, 7.69, 10.29], "O42": [5.56, 6.47, 1.66], "O43": [5.19, 10.17, 0.38], "O44": [9.01, 8.42, 4.2], "O45": [1.25, 2.38, 4.8], "O46": [3.94, 3.25, 9.78], "O47": [5.96, 7.8, 7.59], "O48": [0.91, 9.47, 3.23], "O49": [6.46, 4.76, 9.46], "O50": [1.7, 5.43, 9.55], "O51": [2.92, 0.15, 7.9], "O52": [0.31, 6.98, 7.92], "O53": [10.58, -0.02, 9.11], "O54": [3.12, 10.57, 3.61], "O55": [3.07, 6.75, 7.3], "O56": [9.07, 7.45, 9.44], "O57": [3.5, 6.95, 0.02], "O58": [9.49, 2.67, 3.74], "O59": [3.82, 1.52, 5.39], "O60": [0.0, 3.83, 8.78], "O61": [4.81, 3.33, 3.99], "O62": [5.56, 10.47, 4.6], "O63": [1.73, 7.18, 2.15], "O64": [0.06, 5.55, 0.54], "O65": [4.97, 1.23, 2.02], "O66": [7.13, 9.21, 1.81], "O67": [4.55, 5.03, 5.66], "O68": [10.21, 1.58, 6.78], "O69": [8.44, 3.38, 6.28], "O70": [6.57, 8.01, 5.03], "O71": [6.51, 7.24, 10.26], "O72": [10.36, 2.31, -0.39], "O73": [5.53, 10.49, 7.42], "O74": [10.8, 5.14, 6.0], "O75": [7.87, 2.03, 8.84], "O76": [2.0, 3.34, 0.27], "O77": [7.16, 0.42, 3.14], "O78": [8.53, 7.67, 6.91], "O79": [7.39, 10.06, 10.35], "O80": [1.75, 4.89, 4.66], "O81": [3.7, 8.69, 5.56], "O82": [8.36, -1.0, 8.35], "O83": [6.99, 5.67, 6.59], "O84": [2.42, 1.56, 2.18], "O85": [3.38, 4.58, 2.01], "O86": [4.05, 6.82, 4.01], "O87": [1.18, 1.61, 9.02], "O88": [6.84, 5.29, 4.09], "O89": [5.77, 3.83, 1.31], "O90": [3.92, 8.78, 2.04], "O91": [2.39, 3.99, 7.09], "O92": [8.87, 5.04, 8.53], "O93": [8.27, 1.39, 0.86], "O94": [10.12, 9.84, -0.04], "O95": [8.08, 10.58, 5.48], "O96": [11.11, 1.24, 1.8], "O97": [1.44, 9.28, 8.47], "O98": [1.82, 10.35, 0.72], "O99": [5.49, 3.0, 7.24], "O100": [10.67, 9.74, 6.53], "O101": [1.69, 10.79, 5.66], "O102": [6.91, 2.06, 5.01], "O103": [10.45, 11.26, 4.11], "O104": [3.31, 0.96, -0.1], "O105": [8.13, 6.72, 1.45], "O106": [3.96, 8.71, 9.39], "O107": [11.02, 4.19, 2.27], "Au108": [9.69, 2.65, 1.61]}}, "gap_in_hse06_ev": 5.72, "gap_in_r2scan_ev": 4.56, "levels": [{"charges": "0/−1", "above_valence_edge_in_hse06_ev": 0.97, "below_conduction_edge_in_hse06_ev": 4.75, "above_valence_edge_in_r2scan_ev": 0.36, "notes_on_hse06": ["Here the spin changes on the atoms beside the Au, and hardly on the Au itself."]}, {"charges": "−1/−2", "above_valence_edge_in_hse06_ev": 3.0, "below_conduction_edge_in_hse06_ev": 2.71, "above_valence_edge_in_r2scan_ev": 2.26}, {"charges": "−2/−3", "above_valence_edge_in_hse06_ev": 2.95, "below_conduction_edge_in_hse06_ev": 2.77, "above_valence_edge_in_r2scan_ev": 2.17}, {"charges": "−1/−3", "above_valence_edge_in_hse06_ev": 2.97, "below_conduction_edge_in_hse06_ev": 2.74, "above_valence_edge_in_r2scan_ev": 2.22}], "vertical_levels": [{"from_charge": "0", "to_charge": "−1", "above_valence_edge_in_hse06_ev": 2.69, "below_conduction_edge_in_hse06_ev": 3.02}, {"from_charge": "−1", "to_charge": "−2", "above_valence_edge_in_hse06_ev": 4.33, "below_conduction_edge_in_hse06_ev": 1.39}, {"from_charge": "−2", "to_charge": "−1", "above_valence_edge_in_hse06_ev": 1.73, "below_conduction_edge_in_hse06_ev": 3.98}, {"from_charge": "−2", "to_charge": "−3", "above_valence_edge_in_hse06_ev": 4.65, "below_conduction_edge_in_hse06_ev": 1.06}, {"from_charge": "−3", "to_charge": "−2", "above_valence_edge_in_hse06_ev": 1.59, "below_conduction_edge_in_hse06_ev": 4.13}], "u_by_charge_in_hse06_ev": {"−2": -0.06}, "states_in_hse06": [{"charge": "0", "unpaired_electrons": 1, "carriers": "on or beside the defect", "lowest_of_the_charges_tried_at_fermi_levels": "below 0.97 eV", "formation_energy_in_r2scan_ev": 12.0, "bonds_of_the_added_Au": "O at 1.93, O at 1.94, O at 1.97, O at 1.99 Å", "atoms_with_most_spin": [{"atom": "O96", "spin": 0.71, "from_the_added_atom_angstrom": 1.9, "bonds": "Au at 1.93, Hf at 2.23 Å"}, {"atom": "O103", "spin": 0.19, "from_the_added_atom_angstrom": 3.2, "bonds": "Hf at 2.05, Hf at 2.07, Hf at 2.17 Å"}], "other_minima": [{"uncorrected_energy_over_this_in_hse06_ev": 0.42, "unpaired_electrons": 1}], "unpaired_electrons_tried_in_either_method": [1, 3], "starts": {"HSE06": 4, "r²SCAN": 14}, "largest_force_ev_per_angstrom": 0.04, "relaxed_positions_of_atoms_that_moved_over_0.15_angstrom": {"Hf1": [4.95, 5.35, 3.31], "Hf5": [2.32, 7.5, 9.22], "Hf7": [5.82, 2.85, 8.95], "Hf8": [9.43, 3.02, 8.21], "Hf10": [11.38, 4.29, 4.17], "Hf12": [7.18, 9.54, 3.67], "Hf14": [3.88, 2.82, 0.78], "Hf15": [3.35, 3.5, 5.56], "Hf19": [1.47, 6.14, 6.38], "Hf20": [1.09, 1.23, 0.03], "Hf23": [6.46, 0.77, 0.89], "Hf24": [1.99, 5.56, 1.06], "Hf25": [8.92, 1.44, 5.4], "Hf31": [7.02, 4.91, 0.66], "Hf32": [4.37, 10.57, 9.13], "Hf33": [6.61, 3.95, 5.65], "O36": [8.56, 4.16, 1.8], "O37": [9.96, 7.93, 1.66], "O38": [5.43, 1.01, 9.75], "O42": [5.74, 6.1, 1.57], "O45": [1.57, 2.5, 4.78], "O50": [1.68, 5.44, 9.7], "O55": [3.15, 6.83, 7.42], "O57": [3.51, 6.91, 0.21], "O58": [9.96, 2.79, 4.03], "O59": [3.99, 1.53, 5.4], "O60": [0.0, 3.9, 8.63], "O61": [4.94, 3.42, 4.05], "O65": [4.64, 1.36, 2.11], "O66": [7.0, 8.61, 1.88], "O67": [4.75, 5.2, 5.66], "O68": [10.21, 1.51, 6.95], "O69": [8.36, 3.17, 6.48], "O71": [6.46, 7.55, 10.11], "O72": [10.38, 2.23, -0.72], "O73": [5.46, 10.29, 7.34], "O74": [11.03, 5.2, 5.86], "O77": [6.93, 0.29, 2.82], "O79": [7.39, 10.25, 10.63], "O80": [2.18, 5.0, 4.79], "O83": [7.33, 5.6, 6.58], "O84": [1.8, 1.35, 2.09], "O85": [3.58, 4.51, 1.92], "O89": [6.02, 3.08, 0.72], "O91": [2.51, 4.14, 7.2], "O92": [8.86, 4.96, 8.68], "O93": [8.33, 1.6, 0.71], "O96": [10.39, 0.8, 2.27], "O98": [1.7, 10.26, 0.65], "O99": [5.41, 3.09, 7.06], "O102": [7.14, 2.22, 4.61], "O105": [8.41, 6.3, 0.55], "O106": [3.97, 8.64, 9.56], "O107": [11.69, 4.91, 2.32], "Au108": [9.3, 2.38, 2.19]}}, {"charge": "−1", "unpaired_electrons": 0, "carriers": "on or beside the defect", "lowest_of_the_charges_tried_at_fermi_levels": "above 0.97 eV and below 2.97 eV", "formation_energy_in_r2scan_ev": 12.36, "correction_included_in_hse06_ev": 0.11, "bonds_of_the_added_Au": "O at 1.94, O at 1.98, O at 2.00, O at 2.01 Å", "unpaired_electrons_tried_in_either_method": [0, 2], "starts": {"HSE06": 2, "r²SCAN": 16}, "largest_force_ev_per_angstrom": 0.02, "relaxed_positions_of_atoms_that_moved_over_0.15_angstrom": {"Hf1": [4.95, 5.35, 3.32], "Hf5": [2.33, 7.49, 9.22], "Hf8": [9.44, 3.02, 8.18], "Hf10": [11.42, 4.28, 4.16], "Hf12": [7.2, 9.53, 3.66], "Hf14": [3.81, 2.76, 0.87], "Hf15": [3.38, 3.48, 5.57], "Hf19": [1.46, 6.17, 6.36], "Hf20": [1.02, 1.27, 0.22], "Hf23": [6.51, 0.79, 0.89], "Hf24": [1.99, 5.57, 1.06], "Hf31": [7.01, 4.88, 0.67], "Hf32": [4.35, 10.58, 9.13], "Hf33": [6.64, 3.95, 5.65], "O36": [8.5, 4.18, 1.86], "O37": [9.96, 7.91, 1.66], "O38": [5.47, 0.97, 9.73], "O42": [5.74, 6.09, 1.58], "O45": [1.62, 2.49, 4.73], "O50": [1.68, 5.42, 9.71], "O55": [3.15, 6.81, 7.41], "O57": [3.52, 6.9, 0.21], "O58": [10.08, 2.75, 3.94], "O59": [4.04, 1.53, 5.4], "O60": [0.0, 3.91, 8.6], "O61": [4.97, 3.41, 4.04], "O65": [4.75, 1.31, 2.1], "O66": [7.02, 8.59, 1.88], "O67": [4.76, 5.19, 5.66], "O68": [10.23, 1.5, 6.92], "O69": [8.42, 3.2, 6.41], "O71": [6.47, 7.56, 10.1], "O72": [10.36, 2.26, -0.81], "O73": [5.44, 10.28, 7.32], "O74": [11.04, 5.2, 5.85], "O75": [7.71, 2.0, 8.81], "O77": [7.01, 0.28, 2.82], "O79": [7.44, 10.25, 10.67], "O80": [2.21, 5.0, 4.82], "O83": [7.34, 5.59, 6.58], "O84": [2.18, 1.49, 2.1], "O85": [3.56, 4.52, 1.94], "O89": [5.99, 3.06, 0.71], "O91": [2.53, 4.05, 7.23], "O92": [8.86, 4.96, 8.67], "O93": [8.34, 1.66, 0.64], "O94": [10.08, 9.73, -0.16], "O96": [10.85, 1.07, 1.77], "O99": [5.44, 3.09, 7.06], "O102": [7.18, 2.23, 4.58], "O105": [8.4, 6.29, 0.54], "O106": [3.98, 8.64, 9.56], "O107": [11.71, 4.95, 2.33], "Au108": [9.43, 2.41, 2.07]}}, {"charge": "−2", "unpaired_electrons": 1, "carriers": "on or beside the defect", "formation_energy_in_r2scan_ev": 14.63, "correction_included_in_hse06_ev": 0.41, "bonds_of_the_added_Au": "O at 2.06, O at 2.06, O at 2.10, O at 2.21 Å", "atoms_with_most_spin": [{"atom": "Au108", "spin": 0.54}, {"atom": "O58", "spin": 0.12, "from_the_added_atom_angstrom": 2.2, "bonds": "Hf at 2.01, Hf at 2.05, Au at 2.21 Å"}, {"atom": "O93", "spin": 0.11, "from_the_added_atom_angstrom": 2.1, "bonds": "Hf at 1.96, Hf at 2.03, Au at 2.10 Å"}], "other_minima": [{"uncorrected_energy_over_this_in_hse06_ev": 0.27, "unpaired_electrons": 1}], "unpaired_electrons_tried_in_either_method": [1], "starts": {"HSE06": 2, "r²SCAN": 17}, "largest_force_ev_per_angstrom": 0.048, "relaxed_positions_of_atoms_that_moved_over_0.15_angstrom": {"Hf1": [4.97, 5.34, 3.33], "Hf5": [2.33, 7.49, 9.23], "Hf8": [9.44, 3.01, 8.23], "Hf10": [11.36, 4.29, 4.18], "Hf12": [7.2, 9.52, 3.67], "Hf14": [3.82, 2.75, 0.88], "Hf15": [3.34, 3.47, 5.55], "Hf19": [1.45, 6.19, 6.35], "Hf23": [6.53, 0.76, 0.89], "Hf24": [1.99, 5.56, 1.07], "Hf25": [8.98, 1.47, 5.37], "Hf31": [7.01, 4.91, 0.66], "Hf32": [4.35, 10.57, 9.14], "Hf33": [6.62, 3.93, 5.69], "O36": [8.5, 4.26, 1.83], "O37": [9.97, 7.91, 1.66], "O38": [5.45, 0.96, 9.74], "O42": [5.75, 6.11, 1.6], "O45": [1.6, 2.51, 4.69], "O47": [6.05, 7.68, 7.53], "O50": [1.68, 5.42, 9.72], "O53": [10.69, -0.12, 9.21], "O55": [3.15, 6.79, 7.42], "O56": [9.11, 7.48, 9.29], "O57": [3.52, 6.9, 0.22], "O58": [10.01, 2.8, 4.21], "O59": [4.02, 1.52, 5.38], "O60": [0.0, 3.91, 8.6], "O61": [4.96, 3.4, 4.05], "O65": [4.8, 1.31, 2.09], "O66": [7.03, 8.58, 1.88], "O67": [4.75, 5.17, 5.68], "O68": [10.22, 1.49, 6.98], "O69": [8.36, 3.17, 6.5], "O71": [6.45, 7.54, 10.1], "O72": [10.36, 2.25, -0.79], "O73": [5.44, 10.27, 7.32], "O74": [11.01, 5.25, 5.87], "O75": [7.7, 2.0, 8.86], "O77": [7.0, 0.25, 2.84], "O79": [7.4, 10.2, 10.6], "O80": [2.18, 5.01, 4.84], "O83": [7.34, 5.59, 6.6], "O84": [2.28, 1.5, 2.1], "O85": [3.58, 4.51, 1.94], "O89": [6.0, 3.09, 0.68], "O91": [2.52, 4.0, 7.22], "O92": [8.87, 4.96, 8.7], "O93": [8.31, 1.55, 0.68], "O96": [10.99, 1.07, 1.74], "O99": [5.42, 3.07, 7.09], "O102": [7.16, 2.21, 4.63], "O105": [8.42, 6.32, 0.46], "O106": [3.98, 8.62, 9.55], "O107": [11.7, 4.96, 2.34], "Au108": [9.56, 2.51, 2.06]}}, {"charge": "−3", "unpaired_electrons": 0, "carriers": "on or beside the defect", "lowest_of_the_charges_tried_at_fermi_levels": "above 2.97 eV", "formation_energy_in_r2scan_ev": 16.79, "correction_included_in_hse06_ev": 0.88, "bonds_of_the_added_Au": "O at 1.99, O at 2.02, O at 2.44 Å", "other_minima": [{"uncorrected_energy_over_this_in_hse06_ev": 0.26, "unpaired_electrons": 0}], "unpaired_electrons_tried_in_either_method": [0, 2], "starts": {"HSE06": 2, "r²SCAN": 18}, "largest_force_ev_per_angstrom": 0.015, "relaxed_positions_of_atoms_that_moved_over_0.15_angstrom": {"Hf3": [10.67, 9.37, 4.42], "Hf5": [2.31, 7.5, 9.18], "Hf6": [0.98, 0.94, 3.87], "Hf8": [9.51, 2.97, 8.19], "Hf10": [11.28, 4.41, 4.23], "Hf15": [3.37, 3.45, 5.56], "Hf18": [9.88, 5.76, 1.79], "Hf19": [1.23, 6.56, 6.31], "Hf21": [2.76, 8.49, 3.62], "Hf22": [10.36, 8.89, 8.23], "Hf24": [1.99, 5.66, 1.14], "Hf25": [9.06, 1.47, 5.35], "Hf29": [5.61, 1.36, 3.98], "Hf33": [6.66, 3.93, 5.68], "Hf35": [8.49, 6.52, 5.1], "O37": [10.2, 7.83, 1.56], "O38": [5.5, 1.05, 9.96], "O39": [9.41, 5.28, 3.66], "O40": [1.14, 7.85, 4.88], "O44": [9.0, 8.3, 4.09], "O45": [1.78, 2.71, 4.49], "O46": [3.99, 3.3, 9.92], "O47": [6.02, 7.63, 7.59], "O48": [0.86, 9.61, 3.16], "O50": [1.71, 5.4, 9.7], "O53": [10.62, -0.34, 9.15], "O58": [10.46, 2.59, 4.45], "O59": [4.1, 1.52, 5.39], "O60": [0.1, 3.93, 8.42], "O61": [5.03, 3.39, 4.1], "O63": [1.81, 7.42, 2.1], "O64": [0.03, 5.37, 0.51], "O67": [4.74, 5.12, 5.81], "O68": [10.16, 1.35, 7.03], "O69": [8.54, 3.25, 6.42], "O72": [10.38, 2.12, -0.88], "O74": [10.54, 5.92, 5.6], "O77": [7.15, 0.29, 3.04], "O79": [7.26, 9.9, 10.24], "O80": [1.89, 4.95, 5.46], "O83": [7.42, 5.56, 6.59], "O89": [5.75, 3.92, 1.46], "O90": [4.07, 8.89, 2.12], "O91": [2.86, 3.19, 7.37], "O92": [8.93, 4.93, 8.74], "O93": [8.16, 1.31, 0.62], "O94": [9.93, 9.96, 0.24], "O97": [1.5, 9.14, 8.33], "O99": [5.63, 2.98, 7.1], "O100": [10.75, 9.62, 6.37], "O101": [1.65, 11.13, 5.69], "O102": [7.24, 2.2, 4.7], "O103": [10.34, 11.24, 4.01], "O107": [11.83, 5.28, 2.55], "Au108": [9.77, 2.86, 1.59]}}]}